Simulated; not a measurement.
{"formula": "Na3PtO4", "space_group": "P2/c", "property": "band gap", "method": {"name": "HSE06, without phonons or spin–orbit coupling", "program": "dft", "known_error": "We have no test on such magnets, and in our tests on 44 magnetic insulators of 3d metals HSE06 missed the measured gap by 0.7 eV on average."}, "notes": ["Whether the gap is direct is judged in the zone of the magnetic cell, which is twice as large as the crystal's primitive cell and folds its bands.", "HSE06 with spin–orbit coupling isn't set up here for magnets.", "Spin–orbit coupling, which is left out, may change this gap.", "The remaining notes are on the crystal's structure and ground state.", "The ground state's band edges weren't searched for again with spin–orbit coupling, so its gap with that may be too wide. The ground state's two gaps alone don't show whether spin–orbit coupling has inverted the bands.", "r²SCAN can choose the wrong magnetic order, or give one to a crystal that really has none."], "caution": "Some of these results are doubtful; see the notes after them.", "values": {"band_gap_eV": 1.21, "gap_type": "indirect", "least_direct_gap_eV": 1.25, "band_gap_with_spin_orbit_eV": null, "sizes_of_the_largest_moments_within_atomic_spheres_μB": {"Pt": 0.34, "O": 0.2}}, "structure": {"cell": {"a": 5.626, "b": 6.41, "c": 5.473, "beta": 109.66}, "sites": [["Na", "2e", 0, 0.1163, 0.25], ["Na", "2e", 0, 0.6176, 0.25], ["Na", "2f", 0.5, 0.8859, 0.25], ["Pt", "2f", 0.5, 0.3796, 0.25], ["O", "4g", 0.2768, 0.1695, 0.0329], ["O", "4g", 0.3008, 0.3926, 0.5022]], "relaxed_in": "r²SCAN", "starting_structure": "a calculated one from the Alexandria database"}, "ground_state": {"method": "r²SCAN", "program": "dft", "energy_above_hull_meV_per_atom": 8, "band_gap_eV": 0.15, "band_gap_with_spin_orbit_eV": 0.19, "magnetic_order": "antiferromagnetic"}, "notes_on_the_results": {"notes": ["HSE06 can hold up moments and open a false gap in a compound of a 4d or 5d metal that is really a metal, as many ruthenates and molybdates are."]}, "run_times": {"this_property": ["HSE06 single point with band energies, 2 runs (32 atoms, 24 k-points, spin-polarised): 66 s (bands at 8 k-points) and 72 s (bands at 5 k-points) on 16 vCPUs (AMD EPYC)."]}}